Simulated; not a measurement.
{"formula": "HfZr5C5", "space_group": "C2/m", "property": "optical response and colour of a metal", "method": {"name": "r²SCAN", "program": "dft", "known_error": "In our tests on 21 metals, its reflectance near 633 nm missed the measured one by 4 percentage points in the median, but by 19 to 28 in copper, TiN and AuAl₂, and in an earlier test by 38 in VN."}, "notes": ["The spectrum is that of independent particles, without local fields or spin–orbit coupling. The free electrons' damping isn't calculated, but taken as 0.1 eV. The transitions between bands are smeared by 0.1 eV, and their lifetimes, which would smooth peaks and dips, are left out.", "A reflectance is a flat surface's at normal incidence, and the colour is that of its mirror reflection in daylight. They and ε are means over polarisations. The film is free-standing and has that mean ε, and the sunlight is AM1.5G. The sphere is far smaller than the wavelength, and a value for a range is a mean over photon energy.", "The lowest plasmon is taken as the first energy at which ε₁ rises through zero with an ε₂ under 2, or under 5 if that zero is sharp. The strongest peak of energy loss can lie far higher. Over 8 eV ε₁ often grazes zero, so the plasmon can be many eV wide, and another zero could have counted. Its energy hasn't been tested against measurement."], "values": {"unscreened_plasma_energy_of_free_electrons_eV": 3.19, "least_unscreened_plasma_energy_over_polarisations_eV": 2.84, "polarisation_of_plasmon_and_onset": "in the direction in which the crystal conducts best", "lowest_plasmon_eV": 16.94, "interband_onset_eV": null, "reflectance_percent": {"450 nm": 40, "550 nm": 44, "633 nm": 51, "650 nm": 51}, "permittivity_at_633_nm": {"ε1": 1.0, "ε2": 18}, "interband_ε2": {"0.5 eV": 30, "0.75 eV": 20, "1 eV": 21, "1.25 eV": 20, "1.5 eV": 22, "2 eV": 17, "3 eV": 11, "5 eV": 9.2}, "colour_CIELAB": {"L*": 73, "a*": 3, "b*": 6, "C*": 7}, "sunlight_absorbed_by_an_opaque_piece_percent": 51, "daylight_through_a_10_nm_film_percent": 32, "width_of_hyperbolic_range_eV": 0.0, "absorption_of_a_small_sphere_in_water_um2_per_um3": {"400 to 700 nm": 17, "700 to 1350 nm": 5.5}, "mean_interband_ε2_from_800_to_2500_nm": 21}, "structure": {"cell": {"a": 10.494, "b": 4.697, "c": 6.662, "beta": 108.48}, "sites": [["Hf", "2a", 0, 0, 0], ["Zr", "2c", 0, 0, 0.5], ["Zr", "4i", 0.3252, 0, 0.6718], ["Zr", "4i", 0.3302, 0, 0.1552], ["C", "2b", 0, 0.5, 0], ["C", "4i", 0.166, 0, 0.3344], ["C", "4i", 0.1669, 0, 0.8331]], "relaxed_in": "r²SCAN", "starting_structure": "a calculated one from the Alexandria database"}, "ground_state": {"method": "r²SCAN", "program": "dft", "energy_above_hull_meV_per_atom": 51, "magnetic_order": "none"}, "notes_on_the_results": {"notes": ["The DFT code found the electrons' ground state again for the spectrum, with its own PAW datasets, at the structure that an earlier build had relaxed. The spectrum's ε₁ includes, at each photon energy, the part from the empty bands above those that are summed, and from the atoms' cores where their datasets allow that.", "The free electrons' plasma energy is 3.19 eV (3.7 at 9° from a, 3.0 along b and 2.8 nearly perpendicular to the ab plane). The plasmon is given for light polarised in the direction in which the crystal conducts best. That polarisation's ε₁ first rises through zero at 1.14 eV, but with an ε₂ of 21 that is too damped to count as a plasmon. The lowest zero that is sharp, or has little loss, is the plasmon at 16.94 eV.", "For light polarised in the direction in which the crystal conducts best, the ε₂ of the transitions between bands is already over 1 at 0.3 eV, the lowest energy that is looked at, so no onset is given. A clear window, in which it stays under 1 just above the plasmon, is looked for only where the plasmon lies under 5 eV.", "At 633 nm, by axis, ε is −1.0 + 18i along b, 0.01 + 19i at 47° from c and 4.1 + 16i at 28° from a. Depending on the polarisation, the reflectance runs from 46 to 53%, a contrast of 7 points.", "The absorption of a small sphere of it in water has no strong, clear peak between 0.5 and 5 eV, but rises to 41 μm² per μm³ by 5 eV. The sphere's plasmon needs ε₁ near −3.5 and a small ε₂.", "From 0.66 eV to 1.13 eV, ε₁ is negative for one polarisation and positive for another, and that is the widest of several such stretches. But to count as hyperbolic it has to be larger in size than ε₂ in both, and no such range is 0.05 eV wide. Within that stretch it comes nearest at 0.75 eV, where ε is −8.8 + 27i at 13° from a and 5.9 + 17i along b.", "ε₁ only grazes zero at the plasmon of 16.94 eV, so a small change in ε₁ would remove that crossing. At energies just above the plasmon it stays under 0.02, and it turns negative again at 17.05 eV. Its widest positive stretch after that is from 19.61 eV to the spectrum's end, at 24.00 eV."]}, "run_times": {"this_property": ["r²SCAN single point with independent-particle optics (11 atoms, 432 k-points, 81 empty bands, k·p interpolation between the k-points): 85 s on 16 vCPUs (Intel Xeon)."]}}